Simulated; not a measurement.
{"formula": "YbB4", "space_group": "P4/mbm", "property": "barrier to an atom's migration", "of": {"atom": "B", "mechanism": "vacancy", "path": "the easiest"}, "method": {"name": "r²SCAN in a supercell, on paths from nudged elastic bands in the learned potential PET-OMat", "program": "The DFT code, with UPET 0.3.1 and ASE 3.30 for the paths", "known_error": "For vacancies in eight pure metals in our tests, plain r²SCAN missed measured barriers by 0.12 eV on average."}, "notes": ["The barrier is the least energy, above the lowest form of one isolated vacancy, at which the hops that were found join into an endless path. The energy to make the vacancy, its binding to other defects, and zero-point motion are left out.", "The supercell has 80 atoms and repeats every 10.0 Å, with the crystal's lattice held. The vacancy is neutral, since the crystal is a metal.", "The potential's own figures come from structures that the learned potential PET-OMat relaxed and DFT didn't. The potential was trained on PBE.", "An element's sites are numbered in the order in which the structure lists them.", "The search follows a limited number of forms and hops, and can miss a lower path.", "Fixed settings of the search for hops, unless a run says otherwise: BFGS relaxes the defect's forms to 0.015 eV/Å or for 150 steps, whichever comes first. Each hop is first relaxed halfway along, in up to 5 of the roomiest ways past the atoms in between. Only hops that may bear on a barrier, and a few more, get a band, by one of those ways. Another way gets one only if its middle lies below that band's top, so a lower way can be missed. A band starts with 5 to 9 images between its ends, and has springs of 1 eV/Å² and the improved tangent. FIRE moves it to 0.3 eV/Å or for 25 steps, and then, with its top image climbing and looser limits for the others, to 0.04 eV/Å or for 80 steps. A band that passes a resting place is split there. A top image that hasn't settled is then moved on its own, by BFGS. A hop is given up if its ends relax to other places, if over 0.12 eV/Å is left on its top image, or if an atom jumps over 2.2 Å between images. In a larger cell BFGS relaxes each form and saddle to 0.01 eV/Å or for 110 steps, with a saddle kept from moving along its unstable mode, or along its band if none is found. It counts as lost there if its fastest atom's distance to one of its 4 nearest neighbours changes by over 0.3 Å. Any band still running 120 minutes into the search is stopped, and so is any relaxation at 180 minutes.", "Fixed settings of the denser bands in PET-OMat: up to 12 hops that still have no saddle, and may decide the easiest path or the barrier that was asked for, get such bands from two starts, and keep the lower. Those have 7 to 35 images between their ends, whatever number the run has set, and springs of 5 eV/Å². FIRE moves them whole for up to 250 steps, and only then do their top images climb, by BFGS. They are given up 220 minutes into the search, and in this potential the search's other two limits on time are 180 minutes longer than usual.", "Fixed settings of DFT's correction of a hop: it takes up to 10 quasi-Newton steps, which start from the potential's force constants and move no atom over 0.2 Å. They end once the next is predicted to change the energy by under 0.02 eV, or 0.06 after the last that is allowed, and that change is added. A saddle whose first forces reach 0.15 eV/Å (rms) is also tested by a step off it, if any step is left.", "The values leave out spin–orbit coupling.", "The remaining notes are on the crystal's structure and ground state.", "r²SCAN binds trivalent Yb too weakly, by about 0.6 eV for each Yb atom beyond its usual error, and divalent YbCl₂ by 0.4, in our tests against measurement. It also puts Yb's filled 4f levels too high, which narrows the gap of a compound of divalent Yb or closes it."], "caution": "Some of these results are doubtful; see the notes after them.", "values": {"barrier_eV": 0.51, "path_crosses_the_crystal": "along c", "hops_calculated_in_DFT": [{"between": "B1 and B1", "length_Å": 1.63, "direction": "along c", "saddle_above_the_lowest_form_eV": 0.45}, {"between": "B1 and B3", "length_Å": 1.74, "saddle_above_the_lowest_form_eV": 0.51}], "energy_above_the_lowest_form_eV": {"B1": 0.0, "B3": 0.03}, "neighbours_of_the_moving_atom": {"at_the_limiting_saddle": "4 B at 1.75 to 1.99 Å, 2 more B at 2.21 to 2.26 Å and 2 Yb at 2.53 Å", "nearest_other_atom_there": "B at 3.20 Å", "nearest_B_there_had_they_not_moved": "1.66 to 2.26 Å", "nearest_B_when_it_is_on_its_lattice_site": "5 at 1.72 to 1.80 Å"}, "by_the_learned_potential_alone": {"barrier_without_size_correction_eV": 0.77, "energies_along_the_limiting_hop_without_size_correction_eV": [0.0, 0.19, 0.46, 0.64, 0.77, 0.47, 0.24], "limiting_hop_bows_by_Å": 0.2}}, "structure": {"cell": {"a": 7.084, "c": 4.006}, "sites": [["Yb", "4g", 0.1847, 0.6847, 0], ["B", "4e", 0, 0, 0.203], ["B", "4h", 0.4134, 0.9134, 0.5], ["B", "8j", 0.0372, 0.1762, 0.5]], "relaxed_in": "r²SCAN", "starting_structure": "a calculated one from the Materials Project"}, "ground_state": {"method": "r²SCAN", "program": "dft", "energy_above_hull_meV_per_atom": 0, "magnetic_order": "antiferromagnetic", "kind_of_order_is_decided_in_this_method": false}, "notes_on_the_results": {"notes": ["Those differ slightly, which adds to the error of any difference between the runs, and can by itself fail a check.", "As the potential relaxes it in this supercell, without DFT, the vacancy is lowest at B1. It is 0.21 eV higher at B3 and 1.38 eV higher at B2.", "The barrier isn't corrected for the strain between the defect and its periodic copies, which is often worth 0.1 eV. The potential's correction, from a cell of 320 atoms (14.2 Å), wasn't applied, since the potential misses r²SCAN's energy for a form or saddle here by over 0.2 eV. The potential's own barrier is about the same in both cells, at 0.77 and 0.77 eV.", "The supercell's net moment is 0.0 μB with the vacancy at rest, and 0.0 at the saddle. Each was started from one pattern of spins, and other states of the spins or orbitals, which weren't searched, could shift the barrier.", "On the potential's vacancy and saddle, r²SCAN found forces of 0.25 eV/Å (rms). Relaxing them in r²SCAN moved atoms by up to 0.20 Å. That took 1 step for the vacancy and 3 steps for the saddle.", "Of 6 candidate hops, the potential has a finished band for 4. With no correction for the cell's size, it has the limiting hop's top at 0.77 eV. The lowest hops that this calculation left to the potential are one from B3 to B2, of 1.72 Å in the ab plane, with its top at 1.73 eV; one from B3 to B3, of 1.80 Å in the ab plane, at 1.77 eV. Those with no finished band include one from B2 to B2, of 1.73 Å along ⟨110⟩, whose roughly relaxed middle lies at 2.91 eV.", "Joining hops into one network in all three directions takes 1.64 eV with a size correction, by a calculation that rests partly on structures which only the potential relaxed.", "PET-OMat takes no spins as input, and learned mostly from parallel ones. PET-OMat learned Yb at one fixed valence.", "In the supercell the potential has 0.77 eV for the saddle that limits its own easiest path, and on the same structures, with no atom moved, a second potential, MACE-MPA-0, has 0.38 eV.", "The remaining notes are on the crystal's structure and ground state.", "The magnetic order is undecided, since the lowest states are too close to rank with confidence. DFT often gives a metal weak moments that the real one lacks, so this one's may not be real.", "Spin–orbit coupling takes the ground state's density of states at the Fermi level from 0.47 to 0.77 per eV per atom. So large a change may come from a sharp peak, and is then unreliable.", "Spin–orbit coupling takes the ground state's largest spin moment from 0.26 to 0.15 μB."]}, "run_times": {"this_property": ["The learned potential PET-OMat, relaxations and nudged elastic bands for a vacancy's hops, then single points of the smaller cell in MACE-MPA-0 (79 atoms, at least 4 paths, minima and saddles relaxed again with 319 atoms): 2.8 min on 16 vCPUs (AMD EPYC).", "The learned potential PET-OMat, finite-difference Hessian to precondition DFT's steps, 4 runs (79 atoms): 39 to 47 s each on 4 vCPUs, summing to 2.9 min.", "r²SCAN single point, 12 runs (79 atoms, 75 k-points, spin-polarised): 2.3 to 63 min each on 16 vCPUs, summing to 3.1 h.", "r²SCAN single point, with its SCF unconverged (79 atoms, 75 k-points, spin-polarised): 2.5 h on 16 vCPUs (Intel Xeon).", "r²SCAN single point (79 atoms, 75 k-points, spin-polarised): 4.3 h on 32 vCPUs (Intel Xeon).", "Together these used 226 vCPU-hours."]}}